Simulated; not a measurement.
{"fragment": "Ti(N(CH3)2)3Cp", "formula": "TiC11H23N3", "covered_by": "H*, 24 in the cell, or 13.2 a nm²", "abbreviations": {"Cp": "cyclopentadienyl, C5H5"}, "face": "C54-TiSi₂(111)", "about": "Part of a network of reactions for the thermal atomic layer deposition of TiSi2 on itself. The slab was cut from the crystal at rev-vdW-DF2's lattice (a = 4.805, b = 8.267, c = 8.541 Å), and is 6.9 Å thick, with its lowest 42% of atoms held and Si outermost. In rev-vdW-DF2 it had the lowest surface energy of 26 endings of 9 low-index faces that aren't polar, each in its smallest cell, at chemical potentials midway between those of the film's equilibria with its two neighbouring solids. In rev-vdW-DF2's tests of this slab with Cl, CO and an adatom, a finer k-mesh than the energies' moved an energy of adsorption by up to 0.01 eV (1.1%), a wider cell (where the site was the same) by 0.006 eV (0.5%), and more held layers by 0.04 eV (3.5%), where the percentages are of those energies' mean size. The film is taken to be this form of the crystal, though it may grow in another, or be amorphous.", "method": "Plane-wave PAW DFT in our DFT code. rev-vdW-DF2 made the structures and vibrations, from starts that learned potentials proposed, and r²SCAN+rVV10, optB88-vdW and RPBE are single points on those structures. optB88-vdW is close kin to rev-vdW-DF2, so their agreement shows little. RPBE has no dispersion, so it binds large fragments too weakly, to the slab and to each other. A star marks what is adsorbed. Energies are electronic, with no zero-point energy unless they say so. PET-MAD ran with D3 dispersion. The slab is Ti32Si64, with its lowest 40 atoms held, in a cell of 1.82 nm² by 27.5 Å, with a dipole correction. Its k-mesh is 2×2 shifted for structures and 2×2 shifted for energies, which are extrapolated from a Gaussian smearing of 0.2 eV. Each energy had a search for lower electronic states. rev-vdW-DF2's also tested for a magnet, and the other methods have spin only where it found one. In a bond or a structure the slab's atoms are marked (s) and the layer's (l), and z is from the slab's highest atom under the layer alone. Atoms count as bonded within 1.22 times the sum of their covalent radii plus 0.1 Å, and hollows of different stacking aren't told apart. Wavenumbers are with the slab held still, so by the reduced mass the stretch of a bond to one of its atoms is too low, by up to about half where that atom is much the lighter. The layer is held still too, so the stretch of a heavy atom's bond to one of its light atoms can be several times too low. The layer's copies are spectators, and whatever the equation names is added to them. Every structure has that same count, which stay whole on the slab but are arranged anew, and its energy is taken against the layer alone, as its own search arranged it, which needn't be the lowest way. What is added can squeeze the spectators into the rest of a small cell, which can cost more than on a wide face at this coverage. Only a metal atom that is added, bare or in a complex, may bond to spectators, and not if one of its ligands is their like. Any other bond to one counts as another species, and so as another step. Whether such a layer would form, or last at a process's temperature, isn't tested here.", "the_layer_alone_in_rev-vdW-DF2": {"copies_by_their_bonds": {"H to 1 Si and 1 Ti": 18, "H to 1 Si": 5, "H to 1 Si and 2 Ti": 1}, "it_rebuilds_the_face": "It moves atoms of the slab by up to about 1.4 Å."}, "known_errors": ["Against 9 binding energies of H, O and small molecules on Ru, Rh and Ir, derived from measurements, the mean absolute error was 0.33 eV (29% of the mean size) in rev-vdW-DF2, 0.49 (43%) in r²SCAN+rVV10, 0.33 (29%) in optB88-vdW and 0.29 (25%) in RPBE. In rev-vdW-DF2, all of them were too strong. RPBE's error is mostly that of NH₃ and two alkanes, which it binds too weakly or not at all. In rev-vdW-DF2, 7 differences between them of over 0.2 eV (0.61 on average) were 25% off, and 100% had the right sign. So rev-vdW-DF2 missed our pass mark (0.2 eV and 25%, with differences under 50% off and 85% right in sign). Trends between faces are barely tested. No measured case had a halogen, a precursor or a large ligand, or was on Mo or a compound.", "In all 26 whole reactions that were checked against tabulated enthalpies (of metal halides, carbonyls and RuO₄), all four methods put the way from the gaseous precursor to the film too far uphill, by a mean 1.6 to 1.9 eV a molecule (47% to 57% of the mean size). Their spread doesn't show this error, and how it's shared among the steps is unknown.", "That check is of clean faces. Among spectators only two values were checked, water's binding among O on Ru and CO's barrier to burning among O on Rh (with 0.44 of a layer, against the measured 0.5), and the mean absolute error was 0.18 eV (20% of the mean size) in rev-vdW-DF2, 0.33 (37%) in r²SCAN+rVV10, 0.18 (21%) in optB88-vdW and 0.27 (30%) in RPBE. These are too few for a pass.", "A lower arrangement may exist. A fragment that is no step's reactant has seldom had such a start.", "Of 161 random states and tops on covered faces, a search twice as long from another seed found one lower by over 0.1 eV for 29 (18%), by 1.12 eV at most, and only a higher one for 25. It found one for 1 of the 2 that had none.", "In 14 random cases with no spin in the narrower cells, VASP's r²SCAN+rVV10 gave the saddles' heights over their two ends within 0.008 eV of this program's on average (1.0% of their mean size), and 0.04 eV at worst."], "search": "The learned potential PET-MAD relaxed 112 starts, and then 64 changes to the lowest. The starts brought the free molecule down onto the layer or into a hole in it, or took its poses from the clean face, so a lower form may lie behind a barrier. Some were set aside, as one of the slab's atoms left its site (1 start). Another learned potential relaxed the lowest again. DFT relaxed 5 of the proposed structures.", "reaction": "Ti(N(CH3)2)3Cp(g) → Ti(N(CH3)2)3(Cp)*", "its_energy_eV": {"covered": {"rev-vdW-DF2": -0.72, "r²SCAN+rVV10": -0.74, "optB88-vdW": -0.94, "RPBE": 0.42, "range": "1.36 eV, 193% of their mean size (0.22 eV without RPBE)", "signs": "differ, but only by RPBE's"}, "clean": {"rev-vdW-DF2": -1.24, "r²SCAN+rVV10": -1.36, "optB88-vdW": -1.38, "RPBE": 0.48}}, "rise_from_the_clean_face_eV": {"rev-vdW-DF2": 0.51, "r²SCAN+rVV10": 0.62, "optB88-vdW": 0.44, "RPBE": -0.06, "range": "0.68 eV, 167% of their mean size (0.18 eV without RPBE)", "signs": "differ, but only by RPBE's"}, "in_rev-vdW-DF2": {"bonded": "it lies clear of the slab", "bonded_on_the_clean_face": "N to 1 Si", "bonds_to_the_slab_Å": "none, and the nearest contact is 3.00 Å", "own_bonds_Å": {"Ti1–N6": 1.93, "C2–N6": 1.45, "N6–C7": 1.45, "Ti1–N15": 1.94, "C11–N15": 1.45, "N15–C16": 1.46, "Ti1–N24": 1.94, "C20–N24": 1.45, "N24–C25": 1.45, "Ti1–C29": 2.45, "Ti1–C31": 2.46, "C29–C31": 1.42, "Ti1–C33": 2.44, "C31–C33": 1.42, "Ti1–C35": 2.44, "C33–C35": 1.42, "Ti1–C37": 2.43, "C29–C37": 1.42, "C35–C37": 1.42}, "bader_charge_e": 0.0, "bader_charges_e": {"Ti1": 1.9, "C2": 0.35, "N6": -1.09, "C7": 0.34, "C11": 0.34, "N15": -1.09, "C16": 0.33, "C20": 0.34, "N24": -1.1, "C25": 0.35, "C29": -0.15, "C31": -0.12, "C33": -0.15, "C35": -0.15, "C37": -0.15}, "work_function_eV": {"the_layer_alone": 4.64, "with_it": 4.35}, "wavenumbers_cm-1": "25 28 39 41 51 54 58 66 73 93 100 112 128 133 151 189 195 201 205 211 215 230 236 246 248 261 284 329 341 342 366 380 394 546 556 557 599 603 769 777 782 832 834 871 880 944 947 959 1008 1010 1028 1034 1036 1050 1055 1057 1059 1059 1104 1106 1108 1123 1127 1138 1140 1218 1222 1226 1247 1358 1360 1377 1378 1381 1401 1402 1407 1420 1421 1423 1425 1428 1431 1433 1434 1436 1438 1441 1449 1450 1454 2838 2843 2844 2845 2850 2853 2868 2870 2875 2875 2877 2882 2997 2998 3034 3035 3035 3037 3120 3122 3134 3140 3149", "to_the_nearest_spectators_Å": ["H38–H(l) 2.32", "H17–H(l) 2.40", "H38–H(l) 2.41"], "structure_Å": "Ti1 0.00 0.00 4.37; C2 -1.50 -0.50 6.95; H3 -1.08 -0.91 7.88; H4 -2.36 0.13 7.24; H5 -1.87 -1.34 6.34; N6 -0.51 0.26 6.22; C7 -0.01 1.36 7.02; H8 0.43 0.99 7.97; H9 0.77 1.92 6.49; H10 -0.82 2.07 7.29; C11 -2.34 -1.66 3.22; H12 -2.29 -2.36 2.36; H13 -2.69 -0.69 2.85; H14 -3.11 -2.06 3.91; N15 -1.05 -1.56 3.89; C16 -0.60 -2.90 4.26; H17 -0.52 -3.56 3.37; H18 -1.33 -3.38 4.95; H19 0.37 -2.86 4.76; C20 2.56 -1.20 3.47; H21 1.96 -1.21 2.54; H22 3.44 -0.54 3.30; H23 2.94 -2.23 3.62; N24 1.76 -0.77 4.60; C25 2.51 -0.89 5.83; H26 1.90 -0.61 6.69; H27 3.43 -0.26 5.82; H28 2.85 -1.94 5.98; C29 -1.42 1.57 3.15; H30 -2.51 1.47 3.21; C31 -0.62 2.35 4.01; H32 -0.97 2.95 4.84; C33 0.73 2.20 3.60; H34 1.60 2.66 4.07; C35 0.76 1.33 2.48; H36 1.65 1.02 1.94; C37 -0.57 0.94 2.20; H38 -0.89 0.25 1.42; H(l) -1.29 -1.67 0.19; H(l) 0.44 -2.88 1.29; H(l) 0.90 -0.81 0.19"}, "notes": ["Ti(N(CH3)2)3(Cp)* is bound differently on the clean face (N to 1 Si), so the two faces' values are of unlike states."], "doubts": ["Some of these results are doubtful; see the notes after them."], "notes_on_the_results": {"doubts": ["Ti(N(CH3)2)3(Cp)*, with the layer, moves an atom of the slab by about 1.33 Å, so it doesn't simply lie on the face as that was cut."]}, "run_times": ["a search for a fragment's layers with the learned potential PET-MAD (139 atoms): 2,913 s on 16 vCPUs (AMD EPYC).", "anneals by molecular dynamics, and relaxations with a learned potential, and not DFT (120 atoms): 164 s on one shared H100.", "relaxations with a learned potential, and not DFT, 2 runs (120 to 158 atoms): 1 to 2 s each on one shared H100.", "rev-vdW-DF2 relaxation of a slab in our DFT code, 10 runs (120 to 158 atoms): 75 to 689 s each on 16 vCPUs (AMD EPYC, Intel Xeon).", "rev-vdW-DF2 single point on a slab in our DFT code, with a search for lower electronic states, 6 runs (120 to 158 atoms): 27 to 275 s each on 16 vCPUs (AMD EPYC, Intel Xeon).", "a search for a fragment's poses with the learned potential PET-MAD (134 atoms): 1,696 s on 16 vCPUs (AMD EPYC).", "a search for a fragment's poses among spectators with the learned potential PET-MAD (158 atoms): 1,324 s on 16 vCPUs (AMD EPYC).", "r²SCAN+rVV10 single point on a slab in our DFT code, with a search for lower electronic states, 3 runs (120 to 158 atoms): 116 to 239 s each on 16 vCPUs (AMD EPYC, Intel Xeon).", "optB88-vdW single point on a slab in our DFT code, with a search for lower electronic states, 3 runs (120 to 158 atoms): 51 to 81 s each on 16 vCPUs (AMD EPYC, Intel Xeon).", "RPBE single point on a slab in our DFT code, with a search for lower electronic states, 3 runs (120 to 158 atoms): 38 to 126 s each on 16 vCPUs (Intel Xeon).", "rev-vdW-DF2 force constants of an adsorbate by finite differences in our DFT code, 7 runs (158 atoms): 876 to 2,665 s each on 16 vCPUs (AMD EPYC, Intel Xeon)."]}